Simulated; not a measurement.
{"formula": "V4Mn5Fe", "space_group": "P4/mmm", "property": "magnetocrystalline anisotropy and orbital moments", "method": {"name": "r²SCAN with spin–orbit coupling, in the projected form, by second variation, summed by tetrahedra", "program": "dft", "known_error": "On 20 ferromagnetic metals in our tests, given their measured structures and orders, it had the measured easy direction for 16 and the anisotropy constant within a factor of two for 10, but another order can reverse its sign. r²SCAN has no unique form for spins that can tilt. On 60 random magnets with small cells, in the DFT code but with smearing, older PAW data and coarser k-meshes, the spin–orbit part in its multicollinear form, which we trust less, differed from the projected form's by a median of 21%, and had the other sign for 6. In the projected form, second variation came within 10% of self-consistent runs for 56 of the 58 of those that had both."}, "notes": ["The anisotropy is for 0 K, and includes the dipolar energy. We haven't tested the orbital moments against measurements.", "The remaining notes are on the crystal's structure and ground state.", "r²SCAN puts the magnetic metals Cr, Fe and Co too low in energy beside many of their compounds, so one that has been made can seem unstable, most of all where that element is among its competing phases.", "r²SCAN can give a metal moments that are too large, or that the real one lacks, and can choose the wrong order.", "r²SCAN's large moments on V made several metals' volumes over 5% too large in our tests."], "structure": {"cell": {"a": 2.983, "c": 14.707}, "sites": [["V", "2g", 0, 0, 0.1011], ["V", "2g", 0, 0, 0.3036], ["Mn", "1c", 0.5, 0.5, 0], ["Mn", "2h", 0.5, 0.5, 0.2009], ["Mn", "2h", 0.5, 0.5, 0.3988], ["Fe", "1b", 0, 0, 0.5]], "relaxed_in": "r²SCAN", "starting_structure": "a calculated one from the Alexandria database"}, "values": {"anisotropy_constant_MJ_per_m3": -0.25, "anisotropy_energy_meV_per_magnetic_atom": -0.021, "easy_plane_at_right_angles_to": "c", "direction_is_clear_of_the_k_point_error": true, "field_that_turns_it_out_of_the_plane_T": 1.0, "spin_magnetisation_T": 0.62, "orbital_moments_μB": {"spins along c": {"V1": -0.024, "V2": -0.022, "Mn1": 0.01, "Mn2": 0.01, "Mn3": 0.006, "Fe": 0.047}, "spins along a": {"V1": -0.025, "V2": -0.024, "Mn1": 0.01, "Mn2": 0.009, "Mn3": 0.008, "Fe": 0.047}}}, "ground_state": {"method": "r²SCAN", "program": "dft", "energy_above_hull_meV_per_atom": 48, "magnetic_order": "ferrimagnetic"}, "notes_on_the_results": {"notes": ["In the calculated order, spins are opposed in all of the Mn3–V2 pairs at 2.53 Å and in all of the Mn2–V1 pairs at 2.57 Å. An element's sites are numbered as they come in the structure. The real crystal's pattern can be another.", "Spin–orbit coupling is added to the collinear state by second variation. In r²SCAN the spin moments within atomic spheres are V1 −1.97, V2 −1.91, Mn1 2.63, Mn2 2.61, Mn3 2.91, Fe 3.03 μB. The magnetic atoms are taken to be those of V1, V2, Mn1, Mn2, Mn3 and Fe.", "The spins lie in the plane at right angles to c. Along c they cost 0.0207 meV per magnetic atom more, so K = −0.254 MJ/m³, to within about 0.007 from the k-points and how they are summed.", "In meV per magnetic atom, the energy along a less that along c is made of +0.0071 from spin–orbit coupling in second variation with smearing, +0.0006 from removing the smearing and −0.0285 from the dipolar fields between the atoms (without a sample's shape). Half the change in each element's spin–orbit energy is V +0.0012, Mn +0.0040, Fe +0.0021. That splits what two elements cause together equally between them, and would add up to the first part if second order were exact.", "Orbital moments are means over a site's atoms, projected on orthogonalised (Löwdin) atomic orbitals, in second variation, and positive where parallel to the atom's spin.", "As a magnet it has no easy axis, and so no magnetic hardness.", "The dipolar part is summed over the spin density of the run without spin–orbit coupling. It leaves out each atom's field on itself, taking an atom to be all the points that lie nearest to it. With touching spheres as the atoms, it would be −0.0280 meV per magnetic atom, in place of −0.0285.", "In its projected form, r²SCAN sees the spin density only along the direction that is being tested, so a tilt of the spins away from that direction has no exchange field.", "The finest k-mesh has 4,056 points. The directions' energies are summed on it by tetrahedra, which have no smearing but converge more slowly with the k-mesh. The density, the spin and orbital moments and the elements' shares have a Gaussian smearing of 0.1 eV. The PAW data and the cutoff, of 561 eV, are the defaults of the DFT code."]}, "run_times": {"this_property": ["r²SCAN single point (10 atoms, 507 k-points, spin-polarised): 58 s on 4 vCPUs (Intel Xeon).", "NumPy and SciPy, dipolar sum over the spin density: 10 s on 4 vCPUs (Intel Xeon).", "r²SCAN single point with force-theorem magnetic anisotropy, continued from the converged state (10 atoms, 507 k-points, 4,056-point k-mesh for the non-self-consistent bands, spin-polarised): 12 min on 4 vCPUs (Intel Xeon).", "Together these used 51 vCPU-minutes."]}}